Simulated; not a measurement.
{"formula": "Ti3PdAl2", "space_group": "Cmmm", "property": "electric field gradients and quadrupole couplings", "method": {"name": "r²SCAN", "program": "our DFT code", "known_error": "In our tests on 74 crystals, none a known magnet or with a U, 83 quadrupole couplings lay typically 10% from the measured ones, but small ones can be far off, and in four salts with nearly degenerate d orbitals Fe's Mössbauer splittings were mostly 1.6 to 3 times too large."}, "notes": ["The gradients are for atoms at rest. Vzz is the tensor's principal value of largest size. A coupling is the size of eQVzz/h, for the isotope's tabulated quadrupole moment Q (Stone, IAEA, INDC(NDS)-0833, 2021). A site's number counts its element's sites in the structure's order.", "The gradient at Pd is what is left of large parts that cancel. In our repeats of gradients over 0.3 × 10²¹ V/m² that passed our other checks, our DFT code's and VASP's sizes differed by over a quarter at 3 of 36 sites of Pd and 12 of 55 of Pt.", "The gradients are those of the magnetic state, whose order, uneven filling of the orbitals or slight distortion can give a site a gradient or an asymmetry that the structure's symmetry forbids. Where it makes a site's atoms differ, the largest is given. An NQR line leaves out the hyperfine field of that order, which would split it.", "The remaining notes are on the crystal's structure and ground state.", "r²SCAN can give a metal moments that are too large, or that the real one lacks, and can choose the wrong order."], "caution": "Some of these results are doubtful; see the notes after them.", "structure": {"cell": {"a": 3.843, "b": 11.884, "c": 4.189}, "sites": [["Ti", "2a", 0, 0, 0], ["Ti", "4i", 0, 0.3315, 0], ["Pd", "2c", 0.5, 0, 0.5], ["Al", "4j", 0, 0.1593, 0.5]], "relaxed_in": "r²SCAN", "starting_structure": "a calculated one from the Alexandria database"}, "values": {"sites": {"Ti1": {"Vzz_1e21_V_per_m2": -1.31, "asymmetry": 0.79, "isotope": "49Ti", "quadrupole_coupling_size_MHz": 7.85, "highest_NQR_line_MHz": 1.57}, "Ti2": {"Vzz_1e21_V_per_m2": 0.63, "asymmetry": 0.94, "isotope": "49Ti", "quadrupole_coupling_size_MHz": 3.78, "highest_NQR_line_MHz": 0.734}, "Pd": {"Vzz_1e21_V_per_m2": -8.46, "asymmetry": 0.38, "isotope": "105Pd", "quadrupole_coupling_size_MHz": 135, "highest_NQR_line_MHz": 39.4}, "Al": {"Vzz_1e21_V_per_m2": -2.19, "asymmetry": 0.0, "Vzz_axis": "along c", "isotope": "27Al", "quadrupole_coupling_size_MHz": 7.77, "highest_NQR_line_MHz": 2.33}}}, "ground_state": {"method": "r²SCAN", "program": "our DFT code", "energy_above_hull_meV_per_atom": 1, "magnetic_order": "antiferromagnetic"}, "notes_on_the_results": {"notes": ["By Löwdin's projections, Al's p orbital along the axis of Vzz holds 0.99 electrons, and the two across it 0.81 each on average. These counts move charge from anions to cations, so they compare only between sites with like neighbours, and to about 0.03 electron. In our tests an imbalance of under 0.2 electron followed the gradient poorly.", "At Ti1, Ti2 and Pd, a coarser mesh of k-points may change the gradient by up to a quarter, or by 0.04 × 10²¹ V/m² where it is small.", "Where the asymmetry is near 1, Vzz's sign and axis say little."]}, "run_times": {"this_property": ["Our DFT code, r²SCAN single point with electric field gradients, 2 runs (12 atoms, spin-polarised): 20 s (432 k-points) and 36 s (960 k-points) on 16 vCPUs (AMD EPYC).", "Our DFT code, r²SCAN single point (12 atoms, 432 k-points, spin-polarised): 23 s on 16 vCPUs (AMD EPYC).", "Together these used 21 vCPU-minutes."]}}